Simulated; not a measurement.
{"formula": "ZrPt2Cu", "space_group": "P4/mmm", "property": "electric field gradients and quadrupole couplings", "method": {"name": "r²SCAN", "program": "dft", "known_error": "These runs use's own PAW data, which differ from the ground state's."}, "notes": ["The gradients are for atoms at rest. Vzz is the tensor's principal value of largest size. A coupling is the size of eQVzz/h, for the isotope's tabulated quadrupole moment Q (Stone, IAEA, INDC(NDS)-0833, 2021).", "Spin–orbit coupling is left out, which can move the gradients at and beside Pt. In our tests it moved some heavy elements' by next to nothing, and Bi's in Bi₂Se₃ by over half.", "We haven't compared a gradient at Pt with measurement, so the known error doesn't cover it."], "caution": "Some of these results are doubtful; see the notes after them.", "structure": {"cell": {"a": 3.389, "c": 5.589}, "sites": [["Zr", "1a", 0, 0, 0], ["Pt", "2h", 0.5, 0.5, 0.2629], ["Cu", "1b", 0, 0, 0.5]], "relaxed_in": "r²SCAN", "starting_structure": "a calculated one from the Alexandria database"}, "values": {"sites": {"Zr": {"Vzz_1e21_V_per_m2": 3.87, "asymmetry": 0.0, "isotope": "91Zr", "quadrupole_coupling_size_MHz": 16.5, "highest_NQR_line_MHz": 4.94}, "Pt": {"Vzz_1e21_V_per_m2": -17.9, "asymmetry": 0.0, "Vzz_axis": "along c (towards a neighbouring Pt)"}, "Cu": {"Vzz_1e21_V_per_m2": 5.72, "asymmetry": 0.0, "isotope": "63Cu", "quadrupole_coupling_size_MHz": 30.4, "highest_NQR_line_MHz": 15.2}}}, "ground_state": {"method": "r²SCAN", "program": "dft", "energy_above_hull_meV_per_atom": 58, "magnetic_order": "none"}, "notes_on_the_results": {"notes": ["By Löwdin's projections in the DFT code, Pt's d orbitals hold 9.00 electrons, and dxy + dx²−y² − (dxz + dyz)/2 − dz² is +0.10, with z along the axis of Vzz. These counts move charge from anions to cations, so they compare only between sites with like neighbours, and to about 0.03 electron. A positive imbalance makes Vzz more positive, but uneven p orbitals, which aren't counted, often outweigh it.", "The gradient at Pt is what is left of large parts that cancel.", "At Zr and Cu, a coarser mesh of k-points may change the gradient by up to a quarter, or by 0.04 × 10²¹ V/m² where it is small.", "The remaining notes are on the crystal's structure and ground state.", "The crystal lies 58 meV per atom above another structure of this formula, one from Alexandria in space group Pmmn."]}, "run_times": {"this_property": ["r²SCAN single point with electric field gradients (4 atoms, 14,812 k-points): 1.9 min on 4 vCPUs (Intel Xeon).", "r²SCAN single point with electric field gradients on a coarser k-mesh as a check (4 atoms, 5,780 k-points): 47 s on 4 vCPUs (Intel Xeon).", "r²SCAN single point (4 atoms, 3,136 k-points): 18 s on 4 vCPUs (AMD EPYC).", "Together these used 12 vCPU-minutes."]}}